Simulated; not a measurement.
{"material": "amorphous SiO₂/largely crystalline HfO₂ with an oxide layer of 75% Pr and 25% Gd", "family": "dipole layers between amorphous silica and largely crystalline hafnia", "design": {"dopant": "Pr", "codopant": "Gd", "share": 25}, "added_cations_1e14_per_cm2": {"Gd": 1.81, "Pr": 5.44}, "method": "Learned potentials made this structure. NEP89 quenched the two films, and PET-MAD relaxed them, and then, with every mass set to 25 u, melted the middle of the stack at 5000 K, held it at 3200 K for 4.5 ps, cooled it to 1400 K in 9 ps and then to 100 K, and relaxed it. r²SCAN in VASP at 420 eV (PAW, Γ point, dipole correction) then relaxed it for up to 12 steps, towards 0.12 eV/Å. Atoms tagged 0 stayed where the potentials put them, and those tagged 2 moved as one body. A threshold shift is the vacuum step of a blank, which is the same stack with a layer of HfO₂, less this stack's. The learned potential is poor for open 4f shells, so it melted Y in place of Gd, and only the DFT relaxation tells the two apart. There Gd is trivalent, with its 4f electrons held in the core, so their levels are left out of the gap. The learned potential is poor for open 4f shells, so it melted La in place of Pr, and only the DFT relaxation tells the two apart. There Pr is trivalent, with its 4f electrons held in the core, so their levels are left out of the gap. Our DFT code has no PAW file of Eu, Gd or Yb with 4f in the core, so VASP calculated these cells. The undoped ones are our DFT code's.", "check_against_measurements": "This method missed its check: for six elements, differences between mean shifts were 0.32 V off, where 0.25 was allowed and predicting no change gives 0.44. That supports a large change's direction, and not its size. The other quantities are unchecked. Measured with Gd alone, in other stacks: about −0.35 V from a cap of unknown dose, though +0.11 V without the gate's silicon overlayer (Caraveo-Frescas et al., Applied Physics Letters, 2012). No measured shift was compared for Pr.", "limits": "There is no silicon channel, gate metal or fixed charge, and the layer was put at the interface by hand. The potentials have no explicit long-range electrostatics. PET-MAD's energies favour large dipoles more than r²SCAN's do, so it probably exaggerates differences between layers. The slab's free faces can set its gap. The melt's height is fixed by an assumed volume for each oxide, which the added thickness mostly repeats.", "note": "This is one small glass. Its step scatters from glass to glass by 0.6 to 1.2 V, depending on the layer, so only the mean of many is a prediction. A state's shares are of its weight inside VASP's PAW spheres, and another division would give other shares.", "caution": "Some of these results are doubtful; see the notes after them.", "zero_of_the_shifts": "The blank only adds HfO₂ to HfO₂, which should shift nothing, yet its vacuum step lies 0.26 ± 0.05 V from that of the stack with no layer, for an unknown cause. So the zero of these shifts is unsure by about that much, and those from the blank were mostly more negative than the measured ones.", "threshold_shift_of_all_cells_V": {"mean": -0.551, "standard_error": 0.065, "cells": 128, "mean_from_the_stack_with_no_layer": -0.287}, "r2SCAN": {"vacuum_step_hafnia_less_silica_eV": -0.05, "slab_gap_eV": 3.925, "highest_filled_state_shares": {"O": 0.94, "Si": 0.0, "Hf": 0.06, "Pr": 0.0, "Gd": 0.0}, "lowest_empty_state_shares": {"O": 0.41, "Si": 0.21, "Hf": 0.08, "Pr": 0.1, "Gd": 0.19}, "threshold_shift_V": -1.24, "largest_force_left_eV_per_angstrom": 0.061, "dopants": {"Gd": {"effective_coordination_number": 4.88, "oxygen_bond_angstrom": 2.261, "share_of_its_oxygens_on_Si": 0.5, "share_of_its_oxygens_on_Hf": 0.4}, "Pr": {"effective_coordination_number": 5.22, "oxygen_bond_angstrom": 2.375, "share_of_its_oxygens_on_Si": 0.44, "share_of_its_oxygens_on_Hf": 0.63}}, "Si_O_Si_bridges": 41, "oxygens_on_one_Si": 14, "O_O_bonds": 0}, "structure_from_the_learned_potentials": {"cell_angstrom": [10.5, 10.5, 29.0], "elements": "O O O Si O Si Si Si Si O O O Si O O Si O O Si O Si O O Si O Si O Si O Si O O O O O Si O O Si O Si O O O O O O Si O O O O O O O Si O Si Si Si Si O Si O O O O O Si O O O O Hf O Hf Hf O O O O O O O O O Hf Hf O O O Hf O Hf O O O O Hf O Hf O O O Hf O Hf Hf O O O O Hf Hf Hf O Hf Hf O Hf O O O Hf Hf Hf O O O Hf O Hf O O O O O O O O Hf O O O O O Pr Gd O O Pr O Pr Gd Pr O O Pr O O O Pr O O", "tags": "10100111100101111100001100001000111111010101001000010001111010110101010022122122122221112121112222212211211121221221111211112212122111212111122211111111111111111111", "positions_angstrom": [[1.516, 7.648, 10.366], [8.64, 5.703, 7.311], [2.088, 9.79, 9.036], [5.654, 4.928, 6.502], [6.681, 10.021, 8.611], [6.263, 1.042, 8.838], [10.026, 5.392, 13.596], [5.799, 9.405, 13.955], [1.666, 4.824, 9.053], [6.353, 4.644, 7.948], [8.553, 8.902, 7.193], [2.968, 5.278, 9.853], [1.719, 0.686, 8.292], [9.514, 7.084, 10.879], [3.393, 2.975, 14.127], [8.514, 1.075, 10.508], [5.228, 0.93, 10.092], [9.828, 1.881, 11.041], [2.967, 1.622, 5.723], [2.766, 3.223, 5.412], [8.082, 9.222, 8.69], [2.188, 3.916, 7.781], [7.733, 7.746, 9.279], [0.821, 2.516, 10.705], [8.873, 7.211, 5.164], [7.969, 4.474, 8.158], [9.904, 9.843, 5.152], [2.728, 4.519, 6.366], [8.725, 5.035, 12.779], [0.227, 0.651, 5.693], [0.451, 7.987, 6.534], [4.494, 1.259, 5.23], [7.382, 0.87, 11.73], [8.953, 10.17, 9.745], [8.262, 5.0, 9.663], [2.559, 8.233, 9.194], [1.443, 1.614, 9.536], [6.872, 6.453, 11.344], [8.563, 2.838, 5.77], [4.75, 8.215, 14.471], [8.208, 5.837, 5.74], [7.565, 1.865, 9.424], [2.876, 1.287, 7.317], [2.859, 0.497, 13.344], [8.455, 3.114, 7.384], [5.592, 3.574, 5.636], [3.132, 7.574, 12.608], [9.53, 8.482, 5.98], [0.432, 0.506, 7.309], [6.58, 5.996, 5.693], [1.726, 0.815, 5.031], [5.273, 9.872, 12.365], [4.114, 5.325, 6.627], [0.811, 6.047, 8.32], [7.326, 1.817, 5.355], [8.112, 6.527, 10.315], [0.541, 9.174, 12.074], [3.794, 6.939, 13.954], [0.321, 7.668, 11.592], [1.43, 6.865, 7.068], [5.718, 0.793, 11.655], [1.761, 5.754, 5.917], [3.222, 2.007, 12.864], [0.672, 3.996, 10.066], [8.563, 4.352, 5.085], [5.977, 0.267, 14.784], [5.712, 1.647, 7.469], [3.922, 8.349, 10.03], [5.797, 2.002, 5.898], [1.985, 2.433, 11.859], [2.737, 7.598, 7.698], [9.898, 2.016, 5.389], [8.281, 3.106, 22.156], [9.755, 10.106, 23.54], [1.723, 10.312, 18.179], [9.756, 3.106, 23.54], [1.917, 8.355, 22.437], [8.919, 3.615, 17.813], [0.55, 4.854, 23.908], [3.03, 6.605, 22.152], [6.375, 2.634, 17.976], [5.751, 6.607, 21.959], [8.609, 1.357, 23.969], [3.358, 4.856, 23.966], [8.279, 6.609, 22.156], [7.001, 6.697, 17.646], [5.74, 3.116, 19.87], [0.331, 6.815, 19.788], [0.55, 8.356, 23.911], [9.706, 8.705, 19.607], [5.75, 10.106, 21.959], [2.806, 8.378, 18.24], [4.21, 4.219, 19.342], [8.224, 8.219, 18.313], [0.504, 3.105, 21.952], [5.798, 1.355, 23.915], [3.032, 3.106, 22.152], [8.61, 8.358, 23.969], [4.504, 3.104, 23.542], [1.888, 1.092, 20.408], [7.168, 1.357, 22.444], [3.357, 1.356, 23.966], [2.684, 8.714, 16.312], [9.024, 8.547, 16.552], [7.169, 4.857, 22.442], [4.448, 9.156, 19.082], [2.558, 4.926, 18.287], [0.477, 10.293, 19.85], [0.501, 10.104, 21.953], [6.877, 4.714, 20.295], [0.502, 6.606, 21.954], [8.611, 4.858, 23.968], [5.94, 10.163, 19.852], [7.166, 8.357, 22.446], [1.92, 4.854, 22.437], [9.952, 1.322, 18.992], [0.18, 2.671, 17.355], [3.03, 1.336, 18.727], [1.578, 5.24, 20.069], [4.501, 10.105, 23.543], [9.277, 6.369, 18.584], [3.581, 4.14, 16.593], [1.852, 2.893, 18.466], [8.344, 5.298, 16.926], [1.918, 1.356, 22.436], [9.755, 6.606, 23.54], [6.956, 8.393, 20.204], [5.799, 4.855, 23.913], [7.168, 1.413, 20.258], [4.502, 6.604, 23.543], [5.754, 3.105, 21.958], [2.083, 4.111, 15.218], [9.027, 1.39, 16.524], [4.639, 1.317, 19.872], [3.357, 8.356, 23.965], [1.72, 8.415, 20.198], [0.55, 1.357, 23.908], [6.945, 4.612, 15.702], [3.744, 6.597, 18.222], [9.4, 5.907, 15.131], [8.054, 1.555, 18.274], [3.029, 10.106, 22.153], [8.278, 10.107, 22.156], [5.798, 8.356, 23.918], [0.646, 4.298, 13.823], [4.818, 5.819, 13.34], [5.313, 2.741, 15.868], [2.303, 0.236, 15.543], [7.231, 8.641, 13.852], [1.281, 6.988, 18.004], [7.084, 6.214, 13.817], [4.777, 1.972, 12.288], [4.568, 6.306, 10.965], [2.68, 9.452, 11.764], [5.538, 6.476, 19.571], [2.681, 6.206, 14.87], [7.261, 10.166, 18.223], [8.786, 10.242, 14.962], [3.819, 1.208, 16.887], [1.22, 2.207, 15.733], [0.887, 4.597, 16.836], [0.696, 7.595, 15.709], [0.325, 6.747, 12.994], [0.45, 9.726, 14.983]]}, "structure_after_r2SCAN": {"cell_angstrom": [10.5, 10.5, 29.0], "elements": "O O O Si O Si Si Si Si O O O Si O O Si O O Si O Si O O Si O Si O Si O Si O O O O O Si O O Si O Si O O O O O O Si O O O O O O O Si O Si Si Si Si O Si O O O O O Si O O O O Hf O Hf Hf O O O O O O O O O Hf Hf O O O Hf O Hf O O O O Hf O Hf O O O Hf O Hf Hf O O O O Hf Hf Hf O Hf Hf O Hf O O O Hf Hf Hf O O O Hf O Hf O O O O O O O O Hf O O O O O Pr Gd O O Pr O Pr Gd Pr O O Pr O O O Pr O O", "tags": "10100111100101111100001100001000111111010101001000010001111010110101010022122122122221112121112222212211211121221221111211112212122111212111122211111111111111111111", "positions_angstrom": [[1.568, 7.661, 10.352], [8.64, 5.703, 7.311], [2.123, 9.793, 9.007], [5.654, 4.928, 6.502], [6.681, 10.021, 8.611], [6.283, 1.05, 8.834], [10.12, 5.682, 13.634], [5.972, 9.654, 13.954], [1.711, 4.856, 9.057], [6.353, 4.644, 7.948], [8.553, 8.902, 7.193], [3.015, 5.315, 9.85], [1.719, 0.686, 8.292], [9.548, 7.137, 10.841], [3.504, 3.239, 14.041], [8.566, 1.112, 10.481], [5.261, 0.975, 10.097], [9.884, 1.918, 11.005], [2.967, 1.622, 5.723], [2.766, 3.223, 5.412], [8.082, 9.222, 8.69], [2.188, 3.916, 7.781], [7.745, 7.745, 9.264], [0.872, 2.568, 10.685], [8.873, 7.211, 5.164], [7.969, 4.474, 8.158], [9.904, 9.843, 5.152], [2.728, 4.519, 6.366], [8.816, 5.259, 12.848], [0.227, 0.651, 5.693], [0.451, 7.987, 6.534], [4.494, 1.259, 5.23], [7.453, 0.999, 11.716], [8.961, 10.186, 9.729], [8.267, 5.015, 9.663], [2.608, 8.24, 9.19], [1.502, 1.596, 9.569], [6.882, 6.509, 11.351], [8.563, 2.838, 5.77], [4.946, 8.462, 14.504], [8.208, 5.837, 5.74], [7.603, 1.872, 9.381], [2.876, 1.287, 7.317], [2.988, 0.722, 13.279], [8.455, 3.114, 7.384], [5.592, 3.574, 5.636], [3.257, 7.863, 12.634], [9.53, 8.482, 5.98], [0.432, 0.506, 7.309], [6.58, 5.996, 5.693], [1.726, 0.815, 5.031], [5.375, 10.052, 12.396], [4.114, 5.325, 6.627], [0.811, 6.047, 8.32], [7.326, 1.817, 5.355], [8.131, 6.547, 10.322], [0.559, 9.372, 11.848], [3.92, 7.252, 13.997], [0.338, 7.821, 11.512], [1.43, 6.865, 7.068], [5.797, 0.947, 11.652], [1.761, 5.754, 5.917], [3.333, 2.232, 12.808], [0.688, 4.022, 10.022], [8.563, 4.352, 5.085], [6.193, 0.548, 14.727], [5.712, 1.647, 7.469], [3.983, 8.381, 9.998], [5.797, 2.002, 5.898], [2.062, 2.596, 11.813], [2.737, 7.598, 7.698], [9.898, 2.016, 5.389], [8.548, 3.541, 22.036], [10.022, 10.54, 23.42], [1.97, 10.704, 18.083], [10.024, 3.54, 23.42], [2.185, 8.79, 22.317], [9.123, 4.003, 17.78], [0.818, 5.288, 23.788], [3.298, 7.04, 22.033], [6.597, 3.015, 17.878], [6.019, 7.042, 21.839], [8.877, 1.791, 23.849], [3.626, 5.29, 23.847], [8.546, 7.043, 22.036], [7.202, 7.112, 17.654], [5.985, 3.547, 19.77], [0.577, 7.228, 19.708], [0.817, 8.79, 23.791], [9.963, 9.103, 19.552], [6.018, 10.54, 21.839], [3.035, 8.758, 18.14], [4.466, 4.653, 19.251], [8.442, 8.602, 18.329], [0.771, 3.539, 21.832], [6.066, 1.789, 23.796], [3.3, 3.54, 22.032], [8.877, 8.792, 23.849], [4.772, 3.539, 23.423], [2.134, 1.493, 20.299], [7.435, 1.791, 22.324], [3.625, 1.791, 23.846], [2.849, 9.057, 16.218], [9.234, 8.865, 16.546], [7.437, 5.291, 22.322], [4.68, 9.55, 18.99], [2.809, 5.328, 18.204], [0.737, 10.686, 19.754], [0.769, 10.539, 21.833], [7.121, 5.139, 20.166], [0.769, 7.04, 21.834], [8.878, 5.292, 23.848], [6.155, 10.582, 19.749], [7.433, 8.791, 22.326], [2.187, 5.288, 22.317], [10.197, 1.707, 18.906], [0.395, 3.09, 17.35], [3.266, 1.73, 18.642], [1.846, 5.665, 19.971], [4.769, 10.539, 23.423], [9.498, 6.756, 18.547], [3.796, 4.504, 16.489], [2.112, 3.296, 18.393], [8.508, 5.689, 16.944], [2.186, 1.79, 22.316], [10.022, 7.04, 23.42], [7.187, 8.808, 20.113], [6.066, 5.289, 23.793], [7.407, 1.836, 20.158], [4.77, 7.038, 23.423], [6.021, 3.539, 21.838], [2.259, 4.432, 15.179], [9.224, 1.783, 16.455], [4.892, 1.734, 19.753], [3.624, 8.79, 23.845], [1.975, 8.83, 20.095], [0.817, 1.791, 23.788], [7.101, 5.015, 15.712], [3.962, 6.995, 18.106], [9.533, 6.244, 15.148], [8.285, 1.955, 18.208], [3.297, 10.54, 22.033], [8.546, 10.541, 22.036], [6.065, 8.79, 23.798], [0.801, 4.642, 13.822], [4.898, 6.07, 13.407], [5.5, 3.099, 15.818], [2.434, 0.581, 15.498], [7.407, 8.885, 13.842], [1.488, 7.406, 17.924], [7.175, 6.491, 13.83], [4.883, 2.185, 12.215], [4.553, 6.42, 11.066], [2.704, 9.694, 11.673], [5.741, 6.898, 19.5], [2.772, 6.552, 14.891], [7.506, 10.561, 18.153], [8.898, 10.522, 15.03], [4.034, 1.59, 16.805], [1.399, 2.593, 15.734], [1.117, 4.987, 16.794], [0.842, 7.93, 15.662], [0.36, 7.052, 12.992], [0.585, 10.039, 14.838]]}, "notes_on_the_results": {"known_limit": "Where our DFT code holds a lanthanide's 4f shell in the core, it uses pslibrary's PAW files with an added f projector. That projector was set by agreement with VASP, so a repeat in VASP isn't wholly independent. "}, "run_times": ["melt and quench of 2 cells with the learned potential PET-MAD, 64 runs (164 atoms): 1,934 to 5,823 s each on 4 vCPUs (AMD EPYC, Intel Xeon).", "r²SCAN relaxation in VASP, 128 runs (164 atoms): 898 to 4,539 s each on 16 vCPUs (AMD EPYC, Intel Xeon).", "HSE06 single point in VASP, 4 runs (164 atoms): 1,324 to 2,390 s each on 16 vCPUs (AMD EPYC, Intel Xeon)."]}